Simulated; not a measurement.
{"formula": "BiB3O6", "space_group": "C2", "property": "relaxed structure and ground state", "method": {"name": "vdW-DF-cx", "program": "VASP 6.6.1", "in_general": "The crystal is relaxed with density functional theory in VASP, a plane-wave PAW code, using vdW-DF-cx, a nonlocal van der Waals functional, with spin. DFT starts from a learned potential's guess (PET-MAD or PET-OMat) where that lies near the starting structure, and from the starting structure too where the guess goes far. A few collinear magnetic orders are tried wherever a moment survives, and the relaxation keeps the starting symmetry unless such an order lowers it. All this is at 0 K, for perfectly ordered crystals, without zero-point energy, spin–orbit coupling or a Hubbard U. VASP gives the energies, forces and stresses, and our own optimiser moves the atoms and the cell, with the stress corrected for the finite cutoff.", "caveats": ["Spin–orbit coupling, which is left out, may narrow this gap. In our tests on 266 insulators with bismuth, pooled over methods from PBE and r²SCAN to hybrids and G₀W₀, it took 0.45 eV off the gap in the median, and up to 1.7."]}, "values": {"volume_Å3_per_atom": 11.0, "density_g_per_cm3": 5.09, "formation_energy_eV_per_atom": -2.204, "band_gap_eV": 3.76, "least_direct_gap_eV": 4.15, "magnetic_order": "none"}, "structure": {"cell": {"a": 7.276, "b": 4.794, "c": 6.512, "beta": 104.43}, "sites": [["Bi", "2a", 0, 0, 0], ["B", "2b", 0, 0.6767, 0.5], ["B", "4c", 0.2486, 0.532, 0.3049], ["O", "4c", 0.0905, 0.8636, 0.6828], ["O", "4c", 0.1424, 0.4989, 0.4468], ["O", "4c", 0.2088, 0.6886, 0.1222]], "relaxed_in": "vdW-DF-cx", "starting_structure": "a measured one from the Crystallography Open Database", "before_relaxation": {"space_group": "C2", "cell": {"a": 7.116, "b": 4.993, "c": 6.508, "beta": 105.62}, "sites": [["Bi", "2a", 0, 0, 0], ["B", "2b", 0, 0.709, 0.5], ["B", "4c", 0.248, 0.556, 0.306], ["O", "4c", 0.092, 0.885, 0.684], ["O", "4c", 0.146, 0.541, 0.451], ["O", "4c", 0.208, 0.706, 0.124]]}}, "measured": ["Measured at an unlisted temperature: a = 7.116 Å, b = 4.993 Å, c = 6.508 Å and β = 105.62° (Acta Crystallographica C 40, 343, 1984; COD 2018871). The relaxed volume is 1.2% smaller. In the measured cell, the relaxed fractional coordinates put every atom within 0.13 Å of its measured place."], "notes_on_the_results": {"notes": ["Relaxed BiB₃O₆: space group C2, 10 atoms in the primitive cell, 11.00 Å³ per atom, 5.09 g/cm³", "Neighbours: Bi has 6 O (2 at 2.14, 2 at 2.41 and 2 at 2.60 Å, the nearest two 91° apart). B1 has 4 O (2 at 1.45 and 2 at 1.50 Å). B2 has 3 O (1 at 1.35, 1 at 1.38 and 1 at 1.41 Å). O1 has 2 B at 1.41 and 1.50 Å (125° apart) and 1 Bi at 2.41 Å. O2 has 2 B at 1.35 and 1.45 Å (131° apart). O3 has 1 B at 1.38 Å and 2 Bi at 2.14 and 2.60 Å.", "Formation energy: −2.204 eV per atom, from rhombohedral Bi (space group R-3m), α-rhombohedral B (space group R-3m) and O₂ molecules.", "Magnetism: no moments survive from a start with parallel spins.", "Band gap (vdW-DF-cx): 3.76 eV, indirect, from the zone-boundary point k = (1, 0, −0.5) to the zone-boundary point k = (0, 0, 0.5). The least direct gap is 4.15 eV, at the zone-boundary point k = (0, 0, 0.5). Spin–orbit coupling, which is left out, may narrow this gap. In our tests on 266 insulators with bismuth, pooled over methods from PBE and r²SCAN to hybrids and G₀W₀, it took 0.45 eV off the gap in the median, and up to 1.7. Here k is in the reciprocal axes of the conventional cell."]}, "run_times": {"this_calculation": ["VASP, vdW-DF-cx single point, 2 runs (10 atoms): 45 s (48 k-points, spin-polarised, light settings) and 72 s (192 k-points) on 16 vCPUs (AMD EPYC).", "The learned potential PET-OMat, finite-difference Hessian to precondition DFT's relaxation (10 atoms): 13 s on 4 vCPUs (AMD EPYC).", "VASP, vdW-DF-cx relaxation (10 atoms, 48 k-points, 6 steps): 2.5 min on 16 vCPUs (AMD EPYC).", "VASP, vdW-DF-cx single point with band energies (10 atoms, 96 k-points, bands at 223 k-points): 90 s on 16 vCPUs (AMD EPYC).", "Together these used 97 vCPU-minutes."]}}